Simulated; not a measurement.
{"formula": "SrMn2As2", "space_group": "P-3m1", "property": "the elastic constants, and the bulk, shear and Young's moduli, in HSE06", "method": {"name": "small strains in HSE06, starting from the crystal as relaxed in HSE06", "program": "dft", "run_in": "HSE06", "as_run": ["The DFT code strained the relaxed crystal in HSE06. Its stresses aren't corrected for its coarse k-mesh, since we make no such correction for a magnetic insulator."], "in_general": "The crystal is relaxed in HSE06, with D3 dispersion if its ground state is in HSE06+D3 or has layers, chains or molecules, and strained slightly along each independent direction, in its magnetic order. Each cell's atoms are relaxed on a coarse k-mesh, and r²SCAN's change of stress on a fine one corrects for that, except in magnetic, correlated or nearly gapless insulators. The moduli are Hill's means at 0 K. The DFT code relaxes the crystal and each strained cell's atoms, and gives the stresses. Our own scripts combine them and fit the constants."}, "notes": ["The DFT code strained the relaxed crystal in HSE06. Its stresses aren't corrected for its coarse k-mesh, since we make no such correction for a magnetic insulator."], "values": {"bulk_modulus_in_HSE06_in_GPa": 54, "shear_modulus_in_HSE06_in_GPa": 38, "Young's_modulus_in_HSE06_in_GPa": 93}, "structure": {"cell": {"a": 4.343, "c": 7.32}, "sites": [["Sr", "1a", 0, 0, 0], ["Mn", "2d", "1/3", "2/3", 0.3798], ["As", "2d", "1/3", "2/3", 0.7332]], "relaxed_in": "HSE06", "starting_structure": "a calculated one from the Materials Project"}, "notes_on_the_results": {"notes": ["Elastic constants in GPa (atoms relaxed under strains of about 1%, x along a and y in the plane of a and b): C₁₁ = 106, C₁₂ = 32.9, C₁₃ = 26.9, C₃₃ = 102, C₄₄ = 41.1, C₁₄ = 6.6.", "A polycrystal, by Hill's mean: bulk modulus 54.1 GPa, shear modulus 38.3 GPa, Young's modulus 93.0 GPa, Poisson's ratio 0.21."]}, "run_times": {"this_calculation": ["HSE06 relaxation in a fixed cell for the elastic constants, 5 runs (5 atoms, 75 k-points, spin-polarised): from 15 s (2 steps) to 54 s (3 steps) on 16 vCPUs, summing to 2.7 min."]}}